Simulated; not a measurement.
{"formula": "Li4SeO5", "space_group": "C2/c", "property": "Seebeck coefficient against doping and temperature", "of": {"carriers": "holes"}, "method": {"name": "Boltzmann equation at a constant relaxation time, on r²SCAN's bands with spin–orbit coupling", "program": "The DFT code and BoltzTraP2 26.3.1", "known_error": "In our only tests with gaps over 1 eV in r²SCAN, on three oxides and TiCoSb, whose gaps reach 2.2 eV, it fell short of all 14 measured coefficients, typically by a third."}, "notes": ["BoltzTraP2 interpolated the bands from 210 k-points that symmetry leaves distinct, and misses further points near the edges by about 3 meV.", "Each mass is that of one parabolic band with as many holes and the same conductivity or Seebeck coefficient.", "The values without an axis are for grains of all orientations side by side. In so low a symmetry the axes are the conductivity's principal ones, which are found anew at each doping and temperature.", "While one sign of carrier conducts, the coefficient depends on how the relaxation time changes with energy, and not on its length. The second set of values has scattering in proportion to the density of states, which in doped crystals missed measurements by more, nearly always falling short, and sometimes had the wrong sign.", "Doping only moves the Fermi level in the static crystal's bands, which is crude at 10²¹ per cm³. Phonon drag and polarons are left out, and whether the crystal can be so doped or so heated isn't calculated.", "The remaining notes are on the crystal's structure and ground state.", "The gap in r²SCAN is typically 20 to 30% too narrow, by our tests."], "caution": "Some of these results are doubtful; see the notes after them.", "values": {"net_doping_per_cm3": [1e+18, 1e+19, 1e+20, 1e+21], "seebeck_coefficient_microvolt_per_K": {"300 K": [689, 491, 296, 124], "600 K": [781, 583, 385, 195], "900 K": [824, 626, 428, 232]}, "seebeck_coefficient_with_scattering_by_density_of_states_microvolt_per_K": {"300 K": [621, 423, 230, 63], "600 K": [716, 518, 321, 134], "900 K": [772, 574, 376, 184]}, "seebeck_coefficient_by_axis_microvolt_per_K": {"best conducting": {"300 K": [688, 490, 295, 123], "600 K": [782, 584, 386, 197], "900 K": [826, 628, 430, 234]}, "second": {"300 K": [688, 490, 296, 124], "600 K": [780, 582, 384, 194], "900 K": [822, 624, 426, 230]}, "third": {"300 K": [693, 495, 300, 124], "600 K": [777, 579, 381, 187], "900 K": [816, 618, 420, 223]}}, "conductivity_over_relaxation_time_1e18_per_ohm_m_s": {"300 K": [0.011, 0.11, 1.0, 8.9], "600 K": [0.0074, 0.074, 0.73, 6.6], "900 K": [0.0055, 0.055, 0.55, 5.1]}, "conductivity_over_relaxation_time_by_axis_1e18_per_ohm_m_s": {"best conducting": {"300 K": [0.021, 0.21, 2.0, 18], "600 K": [0.015, 0.15, 1.5, 13], "900 K": [0.011, 0.11, 1.1, 10]}, "second": {"300 K": [0.0062, 0.061, 0.6, 5.2], "600 K": [0.0043, 0.043, 0.43, 3.8], "900 K": [0.0032, 0.032, 0.32, 2.9]}, "third": {"300 K": [0.0046, 0.046, 0.45, 3.9], "600 K": [0.0033, 0.033, 0.32, 2.9], "900 K": [0.0024, 0.024, 0.23, 2.1]}}, "fermi_level_below_the_valence_band_top_eV": {"300 K": [-0.14, -0.08, -0.02, 0.06], "600 K": [-0.35, -0.23, -0.11, 0.02], "900 K": [-0.59, -0.41, -0.23, -0.04]}, "conductivity_mass_in_electron_masses": {"300 K": [2.7, 2.7, 2.7, 3.2], "600 K": [3.8, 3.8, 3.8, 4.3], "900 K": [5.1, 5.1, 5.2, 5.5]}, "seebeck_mass_in_electron_masses": {"300 K": [4.5, 4.5, 4.6, 4.7], "600 K": [4.6, 4.6, 4.6, 4.6], "900 K": [4.3, 4.3, 4.3, 4.2]}, "highest_power_factor_over_relaxation_time_1e10_W_per_m_K2_s": {"300 K": 14, "600 K": 25, "900 K": 27}, "doping_at_that_power_factor_per_cm3": {"300 K": 6e+20, "600 K": 1e+21, "900 K": 1e+21}, "seebeck_coefficient_at_that_power_factor_microvolt_per_K": {"300 K": 154, "600 K": 195, "900 K": 232}, "gap_of_these_bands_eV": 3.47}, "structure": {"cell": {"a": 8.692, "b": 5.725, "c": 7.797, "beta": 98.22}, "sites": [["Li", "8f", 0.1063, 0.1717, 0.4432], ["Li", "8f", 0.1984, 0.3354, 0.1464], ["Se", "4e", 0, 0.6714, 0.25], ["O", "4e", 0, 0.3711, 0.25], ["O", "8f", 0.0889, 0.1785, 0.9265], ["O", "8f", 0.178, 0.3288, 0.6596]], "relaxed_in": "r²SCAN", "starting_structure": "a calculated one from the Materials Project"}, "ground_state": {"method": "r²SCAN", "program": "dft", "energy_above_hull_meV_per_atom": 0, "magnetic_order": "none"}, "notes_on_the_results": {"notes": ["The bands have a gap of 3.47 eV, against a gap of 3.47 eV without spin–orbit coupling.", "Within 0.3 eV of their top, the valence bands have maxima at a point near k = (0.38, 0, 0.1) (2 valleys) and at a point near k = (0.36, 0, 0.42) (2 valleys, 0.14 eV lower). Here k is in the reciprocal axes of the conventional cell. Valleys with a barrier of under 15 meV between them count as one.", "The highest power factor is sought among the dopings of 10¹⁷ to 10²¹ per cm³ that give the coefficient the carriers' own sign, and leave the Fermi level within 0.5 eV of the gap. At 600 and 900 K it is still rising at one of those limits.", "The remaining notes are on the crystal's structure and ground state.", "Learned potentials relaxed some other structures of this formula and put them higher, and DFT didn't calculate them, so one may still be lower."]}, "run_times": {"this_property": ["r²SCAN+SOC single point with band energies, 3 runs (20 atoms, 48 k-points): from 11 s (bands at 14 k-points) to 38 s (bands at 172 k-points) on 16 vCPUs (AMD EPYC), summing to 66 s.", "BoltzTraP2, band interpolation and Boltzmann transport (20 atoms, 11 bands, 210 irreducible k-points): 9 s on 4 vCPUs (AMD EPYC).", "BoltzTraP2, band interpolation and search for valleys (20 atoms, 11 bands, 210 irreducible k-points): 4 s on 4 vCPUs (AMD EPYC).", "Together these used 18 vCPU-minutes."]}}